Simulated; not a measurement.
{"formula": "YZnGa", "space_group": "Immm", "property": "electric field gradients and quadrupole couplings", "method": {"name": "r²SCAN", "program": "dft", "known_error": "In our tests on 74 crystals, 83 quadrupole couplings of various elements lay typically 10% from the measured ones, and within 25% four times in five, though small ones can be far off."}, "notes": ["The gradients are for atoms at rest. Vzz is the tensor's principal value of largest size. A coupling is the size of eQVzz/h, for the isotope's tabulated quadrupole moment Q (Stone, IAEA, INDC(NDS)-0833, 2021)."], "caution": "Some of these results are doubtful; see the notes after them.", "structure": {"cell": {"a": 4.339, "b": 7.355, "c": 7.551}, "sites": [["Y", "4g", 0, 0.2523, 0], ["Zn", "4i", 0, 0, 0.3336], ["Ga", "4j", 0.5, 0, 0.167]], "relaxed_in": "r²SCAN", "starting_structure": "a calculated one from the Alexandria database"}, "values": {"sites": {"Y": {"Vzz_1e21_V_per_m2": -2.09, "asymmetry": 0.14}, "Zn": {"Vzz_1e21_V_per_m2": 7.08, "asymmetry": 0.17, "isotope": "67Zn", "quadrupole_coupling_size_MHz": 20.9, "highest_NQR_line_MHz": 6.23}, "Ga": {"Vzz_1e21_V_per_m2": 4.59, "asymmetry": 0.5, "Vzz_axis": "along b", "isotope": "69Ga", "quadrupole_coupling_size_MHz": 19.0, "highest_NQR_line_MHz": 9.89}}}, "ground_state": {"method": "r²SCAN", "program": "dft", "energy_above_hull_meV_per_atom": 38, "magnetic_order": "none"}, "notes_on_the_results": {"notes": ["By Löwdin's projections, Ga's p orbital along the axis of Vzz holds 0.96 electrons, and the two across it 0.97 each on average. These counts move charge from anions to cations, so they compare only between sites with like neighbours, and to about 0.03 electron. In our tests an imbalance of under 0.2 electron followed the gradient poorly.", "At Y and Zn, a coarser mesh of k-points may change the gradient by up to a quarter, or by 0.04 × 10²¹ V/m² where it is small.", "The remaining notes are on the crystal's structure and ground state.", "The crystal's relaxation began in space group C2/m with 6 atoms in the primitive cell, and ended within 0.03 Å of the higher symmetry of space group Immm.", "The crystal lies 38 meV per atom above another structure of this formula, one built by analogy with a form of ErZnGa, in space group P6_3mc.", "Another structure of this formula, one from the Materials Project in space group P6_3/mmc, lies 13 meV per atom below the crystal."]}, "run_times": {"this_property": ["r²SCAN single point with electric field gradients, 2 runs (6 atoms): 15 s (1,620 k-points) and 26 s (3,456 k-points) on 16 vCPUs (Intel Xeon).", "r²SCAN single point (6 atoms, 768 k-points): 34 s on 4 vCPUs (Intel Xeon).", "Together these used 13 vCPU-minutes."]}}